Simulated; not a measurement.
{"material": "amorphous Ge₂₅Ga₁₂Se₆₃", "nominal_atomic_percent": {"Ga": 12.0, "Ge": 25.0, "Se": 63.0}, "how_its_cells_were_made": "A learned potential (a NEP) cooled 6 melts of about 100 atoms (starting temperature 1200 K) at 0.7 K/ps, under 0.3 GPa, and another, PET-MAD, annealed them. VASP, in r²SCAN+rVV10 without spin, then relaxed each glass's atoms and volume at 0 K. The melts were cooled under a load, which was chosen to bring six trial glasses near their measured densities. So fast a quench leaves more disorder than a real glass has, and the composition may really crystallise or unmix.", "cell": "Number 5 of 6. One cell's values scatter about the glass's.", "atoms_in_the_cell": {"Ga": 12, "Ge": 25, "Se": 63}, "structure": {"method": "A learned potential's quench, last relaxed in r²SCAN+rVV10 by our DFT code.", "cubic_cell_side_angstrom": 14.264, "positions_angstrom": {"Ga": [[4.37, 1.68, 5.44], [1.97, 7.83, 5.09], [0.13, 8.37, 11.93], [11.81, 6.57, 14.11], [4.12, 5.54, 5.3], [8.27, 6.58, 12.55], [3.99, 0.76, 13.89], [6.54, 3.51, 3.48], [6.38, 10.4, 2.09], [8.69, 12.11, 10.8], [3.25, 4.39, 2.52], [10.58, 5.56, 3.66]], "Ge": [[1.18, 1.77, 1.64], [0.44, 4.83, 10.33], [1.15, 13.11, 14.17], [1.26, 2.1, 9.22], [6.13, 11.25, 9.13], [3.23, 7.47, 11.71], [12.08, 10.34, 10.09], [9.6, 11.47, 7.71], [4.31, 9.04, 6.84], [1.73, 14.01, 7.24], [6.15, 2.14, 12.34], [12.73, 12.97, 7.92], [8.25, 3.54, 10.27], [5.43, 8.24, 0.04], [13.47, 7.98, 2.98], [8.74, 8.23, 2.03], [12.11, 1.07, 2.71], [6.72, 11.28, 5.59], [11.26, 5.22, 10.73], [1.22, 11.38, 9.9], [6.71, 3.66, 7.18], [11.4, 12.9, 13.44], [9.92, 2.8, 5.09], [9.93, 1.38, 0.17], [14.13, 10.55, 1.41]], "Se": [[1.39, 12.21, 2.1], [2.85, 3.55, 4.82], [6.43, 0.54, 13.98], [12.24, 10.01, 2.74], [12.55, 5.91, 2.13], [3.91, 6.55, 13.92], [11.51, 4.45, 5.56], [6.51, 5.22, 5.34], [11.99, 4.54, 12.87], [0.97, 8.44, 1.44], [1.06, 6.11, 12.24], [2.73, 0.24, 9.36], [2.07, 9.57, 12.6], [3.03, 13.95, 5.32], [9.84, 11.28, 12.73], [14.25, 1.1, 3.62], [4.86, 2.35, 7.7], [14.22, 0.85, 14.09], [11.78, 2.79, 1.22], [3.03, 13.07, 12.82], [11.75, 10.49, 7.54], [0.69, 11.87, 7.29], [4.31, 9.73, 9.13], [13.65, 11.53, 13.42], [4.73, 10.44, 0.38], [7.89, 4.07, 12.59], [5.43, 4.29, 1.58], [7.18, 5.18, 8.92], [10.85, 13.47, 1.48], [8.99, 3.69, 3.05], [9.72, 13.42, 9.05], [9.69, 7.71, 4.11], [9.07, 11.51, 5.42], [0.04, 1.45, 7.28], [8.29, 10.05, 9.2], [3.38, 6.81, 3.37], [10.72, 0.62, 4.6], [5.97, 12.73, 7.31], [13.24, 12.65, 10.38], [3.22, 6.88, 7.14], [14.26, 9.13, 9.59], [6.39, 7.83, 2.31], [3.91, 2.69, 12.37], [8.77, 10.52, 1.71], [2.87, 10.04, 5.3], [11.14, 0.64, 12.32], [12.93, 5.91, 9.19], [5.6, 11.96, 3.68], [10.5, 3.21, 9.74], [6.23, 1.28, 4.06], [12.29, 8.6, 13.07], [3.31, 0.84, 1.92], [8.48, 2.09, 6.84], [9.7, 6.98, 10.69], [14.12, 2.64, 11.03], [6.3, 12.4, 11.15], [7.22, 1.42, 10.33], [6.87, 8.45, 12.44], [1.35, 4.05, 1.15], [2.27, 4.25, 8.93], [13.91, 7.47, 5.24], [9.39, 6.46, 0.49], [6.55, 8.94, 6.09]]}}, "density": {"method": "The volume that VASP's r²SCAN+rVV10 gave after the learned potential's quench.", "known_error": "It was about 4% under the measured density in 32 chalcogenide glasses and films.", "g_per_cm3": 4.36}, "thermal_conductivity": {"method": "Calculated by the harmonic theory of Allen and Feldman, in r²SCAN+rVV10 without spin, by our plane-wave PAW DFT code. That relaxed the cell's atoms again at its volume, to 0.003 eV/Å, and found its force constants by perturbation theory, at 420 eV and Γ. They were interpolated to 4×4×4 wavevectors, with the long-ranged forces of the Born charges. A mode's diffusivity sums its couplings to the others by the heat flux, and we gave that sum's delta function a Gaussian's standard deviation of 0.44 meV, which is four spacings of the lower half of the modes. The modes have Bose–Einstein statistics, and the structure is frozen at every temperature. Anharmonicity, the long free paths of sound waves, any electrons' heat and a film's interfaces are left out.", "known_error": "It usually reads low, and it failed its check on changes. For about 35 chalcogenide glasses and films at room temperature, it gave a median of about 0.75 of the measured value, and 0.6 to 1.15 for eight in ten. Most bulk selenides read about 0.7, as did Ge₂Sb₂Te₅, the best-measured film, while one laboratory's films and two Te-rich glasses mostly read high. It followed the changes among bulk Ge–Ga–Se glasses, but among like tellurides it did worse than assuming none. Other temperatures are unchecked, and many such glasses soften or crystallise below 600 K.", "at_300_k_w_per_m_k": 0.168, "along_x_y_and_z_at_300_k_w_per_m_k": [0.199, 0.154, 0.153], "by_temperature_w_per_m_k": {"100 K": 0.146, "150 K": 0.158, "200 K": 0.164, "250 K": 0.167, "300 K": 0.168, "400 K": 0.17, "500 K": 0.171, "600 K": 0.172}}, "dielectric_response": {"method": "Perturbation theory in r²SCAN+rVV10 by our DFT code, on one shifted k-point, with the ions' part from the harmonic modes at Γ. One soft mode can dominate that part in a cell.", "known_error": "These weren't checked against measurements, and defect levels in a quenched cell's gap can inflate them. In 99 chalcogenide cells the electronic constant was a median 6% above that of a method in VASP, and the static one 9%.", "electronic_dielectric_constant": 6.41, "static_dielectric_constant": 9.66, "mean_born_charges_e": {"Ga": 2.37, "Ge": 2.33, "Se": -1.37}}, "run_times": ["r²SCAN+rVV10 relaxation, perturbation theory with a field and Allen–Feldman sums in our DFT code (100 atoms): 3,430 s on 16 vCPUs (AMD EPYC)."]}